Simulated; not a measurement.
{"formula": "Li2GeO3", "space_group": "Cmc2_1", "property": "orbital make-up of the electronic states", "method": {"name": "r²SCAN, with Löwdin's projections of the states", "program": "our DFT code", "known_error": "In our tests on 61 crystals, our DFT code and VASP agreed within 0.05 eV on a centre and 1 point on a share nine times in ten, but another choice of orbitals often changes a share by 10 to 60% of itself, and typically moves a centre by 0.1 eV, or by 0.3 for an early metal's d and 0.7 for a metal's p."}, "notes": ["Our DFT code projects the states on free atoms' orbitals, made orthogonal by Löwdin's method, and our own script averages over energy, so counts and shares are approximate.", "A shell's centre is the mean energy of the middle 80% of its filled states, over all its element's atoms, and its marks are the means around their 10% and 90% points. Its count includes its share of the bonds, so a formally empty shell has one too.", "What a shell has below the lowest energy that is counted, as in the 2s bands of N, O and F, is left out, so its count can be short.", "Energies are from the valence-band top, and states are counted down to −12 eV, or −17 for Ge 4s. A shell may have gaps between its marks, so its centre is a mean and needn't be a level. Weight in a distant band can pull a mark far out, and the centre too.", "The shares of the highest filled and the lowest empty state are means over any states that are degenerate with them. Those within 0.3 eV can differ, since a flatter band nearby can outweigh that state.", "The remaining notes are on the crystal's structure and ground state.", "The gap in r²SCAN is typically 20 to 30% too narrow, by our tests."], "caution": "Some of these results are doubtful; see the notes after them.", "values": {"filled_shells": {"Ge 4s": {"electrons_per_atom": 0.6, "centre_eV": -6.55, "lower_mark_eV": -8.4, "upper_mark_eV": -4.3}, "Ge 4p": {"electrons_per_atom": 1.0, "centre_eV": -3.49, "lower_mark_eV": -5.7, "upper_mark_eV": -1.7}, "O 2p": {"electrons_per_atom": 5.1, "centre_eV": -1.77, "lower_mark_eV": -4.8, "upper_mark_eV": -0.3}}, "shares_within_0.3_eV_of_the_valence_band_top_percent": {"O 2p": 97, "Ge 4p": 1, "the rest": 2}, "shares_within_0.3_eV_of_the_conduction_band_bottom_percent": {"Ge 4s": 18, "O 2p": 18, "Ge 4p": 1, "the rest": 63}, "shares_of_the_highest_filled_state_percent": {"O 2p": 99, "the rest": 1}, "shares_of_the_lowest_empty_state_percent": {"Ge 4s": 17, "O 2p": 15, "Ge 4p": 1, "the rest": 68}}, "structure": {"cell": {"a": 9.583, "b": 5.449, "c": 4.852}, "sites": [["Li", "8b", 0.1755, 0.158, 0], ["Ge", "4a", 0, 0.3209, 0.4912], ["O", "4a", 0, 0.3655, 0.8621], ["O", "8b", 0.1532, 0.1813, 0.3974]], "relaxed_in": "r²SCAN", "starting_structure": "a measured one from the Crystallography Open Database"}, "ground_state": {"method": "r²SCAN", "program": "our DFT code", "energy_above_hull_meV_per_atom": 5, "magnetic_order": "none"}, "notes_on_the_results": {"notes": ["The rest of the states lies in shells that aren't named, such as most elements' outer s, or in no orbital, as between the atoms. At the conduction-band bottom it is so large that the named shells are a poor description. Most metals' empty p shells aren't projected on, so their neighbours' counts and shares take in part of that weight.", "The remaining notes are on the crystal's structure and ground state.", "The crystal lies 5 meV per atom above another structure of this formula, one built by analogy with a form of Li₂SnO₃, in space group C2/c."]}, "run_times": {"this_property": ["Our DFT code, r²SCAN single point with density of states (12 atoms, 180 k-points, 12×12×12 k-mesh for the density of states): 22 s on 16 vCPUs (AMD EPYC)."]}}